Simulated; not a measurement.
{"formula": "SrCr3(P2O7)2", "space_group": "P2_1/c", "property": "refractive index and optical absorption", "method": {"name": "r²SCAN+U by independent particles, moved to HSE06's gap, without excitons, local fields, phonons or spin–orbit coupling", "program": "dft", "known_error": "We have no test on magnets, and in our tests on 54 other crystals with direct gaps over 1.2 eV, it missed the refractive index measured below the gap by 3% on average."}, "notes": ["In a magnet one shift for all transitions is crude, and those within an ion's own shell, which colour many such crystals, are missing.", "The onsets share the error of HSE06's gap. In our tests on 44 magnetic insulators of 3d metals, HSE06 missed the measured gap, mostly an edge of absorption, by 0.7 eV on average, and was usually too wide.", "The remaining notes are on the crystal's structure and ground state.", "In our tests on oxides, the gap in r²SCAN with a U missed measured ones by 0.5 eV on average, and was about as often too wide as too narrow.", "r²SCAN+U can choose the wrong magnetic order, or give one to a crystal that really has none."], "structure": {"cell": {"a": 7.429, "b": 8.142, "c": 9.683, "beta": 111.21}, "sites": [["Sr", "2a", 0, 0, 0], ["Cr", "2b", 0.5, 0, 0], ["Cr", "4e", 0.3067, 0.1213, 0.4766], ["P", "4e", 0.1097, 0.0286, 0.7035], ["P", "4e", 0.4, 0.7219, 0.1944], ["O", "4e", 0.0931, 0.491, 0.8013], ["O", "4e", 0.1214, 0.1492, 0.588], ["O", "4e", 0.1918, 0.6458, 0.1757], ["O", "4e", 0.231, 0.0822, 0.8622], ["O", "4e", 0.3451, 0.6175, 0.6086], ["O", "4e", 0.4949, 0.6014, 0.1225], ["O", "4e", 0.5037, 0.7391, 0.3598]], "relaxed_in": "r²SCAN+U (U = 1 eV on Cr)", "starting_structure": "a guess, made by putting other elements into a known structure and scaling its cell"}, "values": {"refractive_index_at_long_wavelengths": 1.66, "electronic_permittivity": 2.74, "refractive_index_at_589_nm": 1.67, "refractive_index_at_589_nm_by_polarisation": {"along b": 1.66, "nearly perpendicular to the bc plane": 1.67, "at 8° from c": 1.68}, "birefringence_at_long_wavelengths": 0.022, "birefringence_at_589_nm": 0.022, "abbe_number": 66, "onset_of_direct_absorption_at_1_per_μm_eV": 3.93, "onset_above_band_gap_eV": 0.08, "onset_of_direct_absorption_at_10_per_μm_eV": 7.34, "direct_absorption_at_589_nm_per_μm": 0, "efficiency_of_an_ideal_solar_cell_0.5_μm_thick_by_direct_absorption_percent": 0.1}, "ground_state": {"method": "r²SCAN+U", "program": "dft", "energy_above_hull_meV_per_atom": 42, "magnetic_order": "antiferromagnetic"}, "notes_on_the_results": {"notes": ["Every transition is moved up by 1.92 eV, which makes the least direct gap 3.86 eV, as in HSE06. That is also its band gap, to within 0.02 eV.", "The transition across r²SCAN+U's least direct gap is forbidden or nearly so: its Kane energy 2|p|²/m is under 0.01 eV. No transition at that point up to 3.0 eV higher has a mean Kane energy of 1 eV.", "Some polarisation reaches 1 per μm at 3.89 eV, and each has done so by 5.15 eV. But they don't all reach it at once until 5.32 eV."]}, "run_times": {"this_property": ["HSE06 single point with band energies (88 atoms, 4 k-points, bands at 1 k-point, spin-polarised): 73 s on 32 vCPUs (AMD EPYC).", "r²SCAN+U single point with independent-particle optics (88 atoms, 36 k-points, 634 bands, k·p interpolation between the k-points, spin-polarised): 8.4 min on 16 vCPUs (AMD EPYC).", "r²SCAN+U single point with independent-particle optics (88 atoms, 36 k-points, 1 k-point for the optics, 200 empty bands, spin-polarised): 13 min on 16 vCPUs (AMD EPYC).", "Together these used 6.4 vCPU-hours."]}}